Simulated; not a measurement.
{"formula": "Fe2MnSi", "space_group": "P4/mmm", "property": "relaxed structure and formation energy", "method": {"name": "r²SCAN", "program": "dft", "known_error": "On magnetic metals in our tests, it missed measured formation enthalpies by 0.08 eV per atom and volumes by 2% on average. Its competing phases and elements may have used any of our builds. Put on one zero, their energies agreed within 0.13 meV per atom in nine of ten, but about one magnetic run in fifty ended in another state."}, "notes": ["A learned potential took the relaxation's first steps, and DFT finished it. No distortion of lower symmetry was looked for, except any that an order of spins or orbitals brings, so the crystal may be unstable against one.", "The hull is built from a list of measured and predicted phases of these elements, in the same method. Most of those were relaxed by a learned potential and then loosely by DFT, which in a few left the potential's cell as it was.", "In our tests the cohesive energies of 22 transition metals missed by 0.4 eV per atom on average, and a compound carries its elements' errors in proportion.", "The states at the Fermi level are averaged over about 0.1 eV.", "r²SCAN puts the magnetic metals Cr, Fe and Co too low in energy beside many of their compounds, so one that has been made can seem unstable, most of all where that element is among its competing phases. In our tests, the formation energies of CoSb, Co₂P, Zr₂Co, HfCo₂, FeGe, FeSi and Cr₃Si lay about 0.1 to 0.2 eV per atom above measured ones, but those of Pt's alloys with Cr or Fe (CrPt₃, FePt, FePt₃ and Fe₃Pt) lay about as far below.", "r²SCAN can give a metal moments that are too large, or that the real one lacks, and can choose the wrong order."], "caution": "Some of these results are doubtful; see the notes after them.", "values": {"formation_energy_eV_per_atom": -0.224, "energy_above_hull_meV_per_atom": 41, "cohesive_energy_eV_per_atom": 4.53, "band_gap_eV": 0.0, "states_at_fermi_level_per_eV_per_atom": 0.3, "unenhanced_sommerfeld_coefficient_mJ_per_K2_per_mol_of_atoms": 0.71, "density_g_per_cm3": 6.94, "volume_Å3_per_atom": 11.64, "magnetic_order": "ferromagnetic", "kind_of_order_is_decided_in_this_method": true, "net_moment_μB_per_formula_unit": 7.22, "dimensions_of_bonding": 3, "is_polar": false, "nearest_neighbours_Å": {"Fe–Fe": 2.5, "Mn–Si": 2.5}, "neighbours": {"Fe": "4 Fe at 2.50 Å, 4 Mn at 2.57 Å and 4 Si at 2.57 Å [cuboctahedron]", "Mn": "4 Si at 2.50 Å and 8 Fe at 2.57 Å [cuboctahedron]", "Si": "4 Mn at 2.50 Å and 8 Fe at 2.57 Å [cuboctahedron]"}, "shortest_distances_of_other_pairs_Å": {"Mn–Mn": 3.54, "Si–Si": 3.54}, "lowest_mixture_of_other_formulas": [{"formula": "MnFeSi", "space_group": "Pnma", "share_of_atoms": 0.618, "formation_energy_eV_per_atom": -0.352, "structure_is_by_analogy": true}, {"formula": "Fe10Si", "space_group": "C2/m", "share_of_atoms": 0.324, "formation_energy_eV_per_atom": -0.097, "structure_is_by_analogy": true}, {"formula": "Mn3Si", "space_group": "I4/mmm", "share_of_atoms": 0.059, "formation_energy_eV_per_atom": -0.283, "structure_is_from": "our own calculations"}], "energy_above_that_mixture_meV_per_atom": 41}, "measured": ["Measured on MnFe2Si (Fm-3m): saturation moment per atom 0.625 μB (isothermal magnetization at 100 K).", "Measured on Fe2MnSi (Fm-3m): saturation moment per atom 0.575 μB (saturation magnetization).", "Measured on MnFe2Si (Fm-3m): saturation moment per atom 0.55 μB (polycrystal, 3 K, vibrating sample magnetometry).", "Measured on MnFe2Si (Fm-3m): volume 10.92 Å³/atom (diffraction)."], "structure": {"cell": {"a": 3.536, "c": 3.724}, "sites": [["Fe", "2e", 0, 0.5, 0.5], ["Mn", "1a", 0, 0, 0], ["Si", "1c", 0.5, 0.5, 0]], "relaxed_in": "r²SCAN", "before_relaxation": {"source": "a calculated one from the Alexandria database", "space_group": "P4/mmm", "cell": {"a": 3.907, "c": 2.859}, "sites": [["Fe", "2e", 0, 0.5, 0.5], ["Mn", "1a", 0, 0, 0], ["Si", "1c", 0.5, 0.5, 0]]}}, "notes_on_the_results": {"notes": ["The crystal's relaxation moved far from the starting structure.", "The formation energy is relative to ferromagnetic bcc Fe, antiferromagnetic δ-Mn (lower in r²SCAN than its usual form) and diamond Si.", "Another structure of this formula, one built by analogy with a form of Fe₂CoSi, in space group F-43m, lies 38 meV per atom above the crystal.", "Another structure of this formula, one from the Materials Project in space group Fm-3m, lies 44 meV per atom above the crystal."]}, "run_times": {"relaxation_and_ground_state": ["The learned potential PET-OMat, first guess at the structure, which DFT may not use (4 atoms): 8 s on 4 vCPUs (AMD EPYC).", "r²SCAN single point, 31 runs: from 5 s (4 atoms, 768 k-points, light settings) to 44 s (8 atoms, 384 k-points, spin-polarised, light settings) on 4 vCPUs, summing to 6.1 min.", "r²SCAN single point (16 atoms, 256 k-points, spin-polarised, light settings): 24 s on 16 vCPUs (AMD EPYC).", "r²SCAN relaxation, 3 runs (4 atoms, spin-polarised): from 10 s (768 k-points, 4 steps) to 30 s (784 k-points, 11 steps) on 4 vCPUs, summing to 54 s.", "r²SCAN relaxation, 8 runs (spin-polarised): from 9 s (8 atoms, 384 k-points, 6 steps) to 44 s (16 atoms, 240 k-points, 10 steps) on 16 vCPUs (AMD EPYC), summing to 2.6 min.", "r²SCAN single point with band energies (4 atoms, 4,394 k-points, bands at 382 k-points, spin-polarised): 16 s on 16 vCPUs (AMD EPYC).", "Together these used 82 vCPU-minutes."]}}